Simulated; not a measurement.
{"formula": "GdAl3(BO3)4", "space_group": "R32", "property": "effective masses", "method": {"name": "r²SCAN without spin–orbit coupling or phonons, as the bare bands' conductivity masses, averaged over each edge's carriers at 300 K", "program": "The DFT code and BoltzTraP2 26.3.1", "known_error": "We have no test on magnets or on bands as narrow as its electrons' and holes', whose masses depend strongly on the functional, and whose real carriers often hop as small polarons."}, "notes": ["A carrier's mass is the harmonic mean over directions.", "The distance to the next band is the least at one k-point, among the states within 0.1 eV of the edge.", "A density-of-states mass is that of one band with both spins which would hold as many carriers.", "Spin–orbit coupling on its heavy atoms can change the masses markedly.", "The moments are held in their order, which a real crystal may have lost at 300 K. Another order, even of nearly the same energy, can halve or double a heavy mass.", "Values are capped at 50 mₑ. A heavier mass is only rough, and the interpolation's noise can make it far too light.", "Coordinates of k are in the reciprocal axes of the conventional cell.", "The remaining notes are on the crystal's structure and ground state.", "The gap in r²SCAN is typically 20 to 30% too narrow, by our tests.", "r²SCAN can choose the wrong magnetic order, or give one to a crystal that really has none."], "caution": "Some of these results are doubtful; see the notes after them.", "structure": {"cell": {"a": 9.307, "c": 7.253}, "sites": [["Gd", "3a", 0, 0, 0], ["Al", "9d", 0.556, 0, 0], ["B", "3b", 0, 0, 0.5], ["B", "9e", 0.4424, 0, 0.5], ["O", "9e", 0.5908, 0, 0.5], ["O", "9e", 0.8513, 0, 0.5], ["O", "18f", 0.0335, 0.2185, 0.1898]], "relaxed_in": "r²SCAN", "starting_structure": "a measured one from the Crystallography Open Database"}, "values": {"electron_mass_mₑ": "over 50", "electron_masses_by_direction_mₑ": {"in the ab plane": "over 50", "along c": "over 50"}, "electron_density_of_states_mass_mₑ": 27, "effective_density_of_conduction_states_at_300_K_per_cm3": 3.5e+21, "conduction_bottom_at": "near k = (0, 0, 0.75)", "distance_to_the_next_conduction_band_of_its_spin_eV": 0.0, "distance_to_the_conduction_bottom_of_the_other_spin_eV": 1.46, "hole_mass_mₑ": 25, "hole_masses_by_direction_mₑ": {"in the ab plane": 19, "along c": "over 50"}, "hole_density_of_states_mass_mₑ": 20, "effective_density_of_valence_states_at_300_K_per_cm3": 2.2e+21, "valence_top_at": "zone-boundary point k = (0.5, 0.5, 0)", "distance_to_the_next_valence_band_of_its_spin_eV": 0.07, "distance_to_the_valence_top_of_the_other_spin_eV": 0.01}, "ground_state": {"method": "r²SCAN", "program": "dft", "energy_above_hull_meV_per_atom": 0, "magnetic_order": "ferromagnetic", "kind_of_order_is_decided_in_this_method": false}, "notes_on_the_results": {"notes": ["Electrons, whose edge lies at a point near k = (0, 0, 0.75): 250 mₑ in the ab plane and 310 along c, with a harmonic mean of 260. Their density-of-states mass, that of one band with both spins which would hold as many carriers as all their valleys do, is 27.1 mₑ. At the edge's own wavevector, the next band of its spin lies 0.09 eV higher. Among the states within 0.1 eV of the edge, that vertical distance falls to zero. The other spin's edge lies about 1.46 eV higher.", "Holes, whose edge lies at the zone-boundary point k = (0.5, 0.5, 0): 18.6 mₑ in the ab plane and 78 along c, with a harmonic mean of 24.9. Their density-of-states mass, that of one band with both spins which would hold as many carriers as all their valleys do, is 19.7 mₑ. At the edge's own wavevector, the next band of its spin lies 0.51 eV lower. Among the states within 0.1 eV of the edge, that vertical distance falls to about 0.07 eV. The other spin's edge lies about 0.01 eV lower.", "HSE06 puts the conduction bottom at zone-boundary point k = (0.5, 0, 0.5), so the electrons' masses may differ from these.", "HSE06 puts the valence top at Γ, so the holes' masses may differ from these.", "The conduction bottom is probably gadolinium's empty 4f level, as it chiefly was in 161 of the 162 similar crystals with such heavy electrons whose edges we analysed. The electrons' masses then depend strongly on where that level falls, and in one repeat a second code's was nearly three times as heavy.", "The remaining notes are on the crystal's structure and ground state.", "The magnetic order is undecided, since the lowest states are too close to rank with confidence."]}, "run_times": {"this_property": ["r²SCAN single point with band energies, 5 runs (20 atoms, 256 k-points, spin-polarised): from 14 s (bands at 1 k-point) to 47 s (bands at 320 k-points) on 16 vCPUs (AMD EPYC), summing to 2.5 min.", "BoltzTraP2, band interpolation and Boltzmann transport (20 atoms, 14 bands, 147 irreducible k-points): 7 s on 4 vCPUs (AMD EPYC).", "Together these used 41 vCPU-minutes."]}}